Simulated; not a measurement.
{"formula": "HfS2", "space_group": "P6_3/mmc", "property": "band gap", "method": {"name": "HSE06, without phonons or spin–orbit coupling, but for the values that name the coupling", "program": "dft", "known_error": "In our tests on 150 semiconductors to which it gave 1 to 4 eV, HSE06 missed the measured gap by 0.3 eV on average, and was up to about 1 eV too narrow in ionic ones."}, "notes": ["HSE06's band edges were sought on its k-mesh, at points where the ground state's bands lie at or near their edges, and where its own levels pointed to a narrower gap. So a place that symmetry doesn't fix is usually taken from those bands, and is only rough.", "The change that spin–orbit coupling makes to the gap is from HSE06 made self-consistent with it.", "In our tests on 16 gaps under 4 eV, HSE06 with the coupling was 0.2 eV narrower than measured on average, and it can be 1 eV narrower in an ionic crystal.", "Coordinates of k are in the reciprocal axes of the conventional cell."], "caution": "The crystal's structure or ground state is in some doubt; see the notes after the results.", "structure": {"cell": {"a": 3.63, "c": 12.9}, "sites": [["Hf", "2a", 0, 0, 0], ["S", "4f", "1/3", "2/3", 0.1114]], "relaxed_in": "r²SCAN+rVV10", "starting_structure": "a calculated one from the Alexandria database"}, "values": {"band_gap_eV": 1.88, "gap_type": "indirect", "valence_top_at": "near k = (0.1, 0.1, 0)", "conduction_bottom_at": "M", "least_direct_gap_eV": 2.58, "least_direct_gap_at": "near k = (0.25, 0, 0)", "band_gap_with_spin_orbit_eV": 1.82, "least_direct_gap_with_spin_orbit_eV": 2.58}, "measured": ["Measured on HfS2 (phase not stated): band gap 1.96 eV (single crystal, 298 K, indirect, E perpendicular to c, optical transmission).", "Measured on HfS2 (C6): band gap 1.96 eV (indirect).", "Measured on HfS2 (P-3m1): band gap 1.7 eV."], "ground_state": {"method": "r²SCAN+rVV10", "program": "dft", "energy_above_hull_meV_per_atom": 26, "band_gap_eV": 1.35, "band_gap_with_spin_orbit_eV": 1.32, "magnetic_order": "none"}, "notes_on_the_results": {"notes": ["The remaining notes are on the crystal's structure and ground state.", "The crystal lies 26 meV per atom above another structure of this formula, in space group P-3m1."]}, "run_times": {"this_property": ["HSE06 single point with band energies, 2 runs (6 atoms, bands at 3 k-points): 9 s (50 k-points) and 22 s (192 k-points) on 16 vCPUs (AMD EPYC).", "HSE06+SOC single point with band energies (6 atoms, 50 k-points, bands at 3 k-points): 54 s on 16 vCPUs (AMD EPYC).", "Together these used 23 vCPU-minutes."]}}